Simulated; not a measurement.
{"formula": "CoPt2S4", "space_group": "Imma", "property": "optical response and colour of a metal", "method": {"name": "r²SCAN", "program": "dft", "known_error": "In our tests on 21 metals, its reflectance near 633 nm missed the measured one by 4 percentage points in the median, but by 19 to 28 in copper, TiN and AuAl₂, and in an earlier test by 38 in VN."}, "notes": ["The spectrum is that of independent particles, without local fields or spin–orbit coupling. The free electrons' damping isn't calculated, but taken as 0.1 eV. The transitions between bands are smeared by 0.1 eV, and their lifetimes, which would smooth peaks and dips, are left out.", "A reflectance is a flat surface's at normal incidence, and the colour is that of its mirror reflection in daylight. They and ε are means over polarisations. The film is free-standing and has that mean ε, and the sunlight is AM1.5G. The sphere is far smaller than the wavelength, and a value for a range is a mean over photon energy.", "The lowest plasmon is taken as the first energy at which ε₁ rises through zero with an ε₂ under 2, or under 5 if that zero is sharp. The strongest peak of energy loss can lie far higher."], "values": {"unscreened_plasma_energy_of_free_electrons_eV": 2.88, "least_unscreened_plasma_energy_over_polarisations_eV": 2.67, "polarisation_of_plasmon_and_onset": "along b", "lowest_plasmon_eV": 0.73, "interband_onset_eV": null, "width_of_clear_window_above_plasmon_eV": 0.0, "reflectance_percent": {"450 nm": 45, "550 nm": 52, "633 nm": 53, "650 nm": 53}, "permittivity_at_633_nm": {"ε1": 4.2, "ε2": 22}, "interband_ε2": {"0.5 eV": 17, "0.75 eV": 7.5, "1 eV": 6.2, "1.25 eV": 19, "1.5 eV": 23, "2 eV": 21, "3 eV": 10, "5 eV": 5.5}, "colour_CIELAB": {"L*": 77, "a*": -2, "b*": 6, "C*": 7}, "sunlight_absorbed_by_an_opaque_piece_percent": 51, "daylight_through_a_10_nm_film_percent": 24, "width_of_hyperbolic_range_eV": 0.0, "absorption_of_a_small_sphere_in_water_um2_per_um3": {"400 to 700 nm": 17, "700 to 1350 nm": 3.3}, "mean_interband_ε2_from_800_to_2500_nm": 14}, "structure": {"cell": {"a": 6.791, "b": 7.005, "c": 9.779}, "sites": [["Co", "4c", 0.25, 0.25, 0.25], ["Pt", "4a", 0, 0, 0], ["Pt", "4e", 0, 0.25, 0.6293], ["S", "8h", 0, 0.0317, 0.2441], ["S", "8i", 0.2353, 0.25, 0.019]], "relaxed_in": "r²SCAN", "starting_structure": "a guess, made by putting other elements into another crystal's structure, and relaxing or resizing it with learned potentials"}, "ground_state": {"method": "r²SCAN", "program": "dft", "energy_above_hull_meV_per_atom": 98, "magnetic_order": "none"}, "notes_on_the_results": {"notes": ["The free electrons' plasma energy is 2.88 eV (2.7 along a, 3.1 along b and 2.9 along c). The plasmon is given for light polarised along b, where the crystal conducts best. With the transitions between bands, the lowest plasmon lies at 0.73 eV, where that polarisation's ε₁ rises through zero and ε₂, with the free electrons' part, is 4.7. With such a loss a zero counts only if its width is under a fifth of its energy, and this one's width is 0.11 eV, which depends on the assumed damping. By axis, the lowest plasmons are: none under 8 eV (a zero at 0.45 eV is too damped) along a, 0.73 eV along b and none under 8 eV (a zero at 0.70 eV is too damped) along c.", "Up to 8 eV, the mean ε₂ of the transitions between bands has local peaks of 26 at 1.7 eV, 11 at 4.1 eV and 6.9 at 6.2 eV. For light polarised along b, the ε₂ of the transitions between bands is already over 1 at 0.3 eV, the lowest energy that is looked at, so no onset is given. It is over 1 at the plasmon, so no clear window, in which it would stay under 1, opens there.", "At 633 nm, depending on the polarisation, it reflects 54% along a, 52% along b and 52% along c, a contrast of 2 points.", "Between 0.5 and 5 eV, a small sphere of it in water absorbs with its most prominent peak at 4.68 eV, where its cross-section for each volume is 64 μm² per μm³ and ε is −0.78 + 6.4i for the polarisation that absorbs most. The sphere's plasmon needs ε₁ near −3.5 and a small ε₂.", "From 2.33 eV to 2.57 eV, ε₁ is negative for one polarisation and positive for another, and that is the widest of several such stretches. But to count as hyperbolic it has to be larger in size than ε₂ in both, and no such range is 0.05 eV wide. Within that stretch it comes nearest at 2.44 eV, where ε is −1.0 + 17i along a, 0.29 + 15i along b and −1.2 + 17i along c."]}, "run_times": {"this_property": ["r²SCAN single point with independent-particle optics (14 atoms, 288 k-points, 144-point k-mesh for the optics, 178 bands, k·p interpolation between the k-points): 98 s on 4 vCPUs (Intel Xeon)."]}}